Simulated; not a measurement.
{"formula": "Ba2Rh3PtSb4", "space_group": "P-4m2", "property": "electric field gradients and quadrupole couplings", "method": {"name": "r²SCAN", "program": "dft", "known_error": "These runs use's own PAW data, which differ from the ground state's."}, "notes": ["The gradients are for atoms at rest. Vzz is the tensor's principal value of largest size. A coupling is the size of eQVzz/h, for the isotope's tabulated quadrupole moment Q (Stone, IAEA, INDC(NDS)-0833, 2021). A site's number counts its element's sites in the structure's order.", "Spin–orbit coupling is left out, which can move the gradients at and beside Pt and Sb. In our tests it moved some heavy elements' by next to nothing, and Bi's in Bi₂Se₃ by over half.", "We haven't compared a gradient at Pt with measurement, so the known error doesn't cover it."], "values": {"sites": {"Ba": {"Vzz_1e21_V_per_m2": 0.81, "asymmetry": 0.63, "isotope": "137Ba", "quadrupole_coupling_size_MHz": 4.61, "highest_NQR_line_MHz": 2.45}, "Rh1": {"Vzz_1e21_V_per_m2": 2.5, "asymmetry": 0.0}, "Rh2": {"Vzz_1e21_V_per_m2": -3.38, "asymmetry": 0.02}, "Pt": {"Vzz_1e21_V_per_m2": 7.17, "asymmetry": 0.0, "Vzz_axis": "along c"}, "Sb1": {"Vzz_1e21_V_per_m2": -20.5, "asymmetry": 0.0, "isotope": "121Sb", "quadrupole_coupling_size_MHz": 269, "highest_NQR_line_MHz": 80.8}, "Sb2": {"Vzz_1e21_V_per_m2": -20.8, "asymmetry": 0.0, "isotope": "121Sb", "quadrupole_coupling_size_MHz": 273, "highest_NQR_line_MHz": 81.9}, "Sb3": {"Vzz_1e21_V_per_m2": 4.41, "asymmetry": 0.42, "isotope": "121Sb", "quadrupole_coupling_size_MHz": 57.8, "highest_NQR_line_MHz": 16.8}}}, "structure": {"cell": {"a": 4.724, "c": 10.517}, "sites": [["Ba", "2g", 0, 0.5, 0.2495], ["Rh", "1a", 0, 0, 0], ["Rh", "2g", 0, 0.5, 0.6178], ["Pt", "1b", 0.5, 0.5, 0], ["Sb", "1c", 0.5, 0.5, 0.5], ["Sb", "1d", 0, 0, 0.5], ["Sb", "2g", 0, 0.5, 0.8751]], "relaxed_in": "r²SCAN", "starting_structure": "a calculated one from the Alexandria database"}, "ground_state": {"method": "r²SCAN", "program": "dft", "energy_above_hull_meV_per_atom": 43, "magnetic_order": "none"}, "notes_on_the_results": {"notes": ["By Löwdin's projections in the DFT code, Pt's d orbitals hold 9.12 electrons, and dxy + dx²−y² − (dxz + dyz)/2 − dz² is −0.05, with z along the axis of Vzz. These counts move charge from anions to cations, so they compare only between sites with like neighbours, and to about 0.03 electron. A positive imbalance makes Vzz more positive, but uneven p orbitals, which aren't counted, often outweigh it.", "The gradient at Pt is what is left of large parts that cancel.", "At Ba, Rh1, Rh2, Sb1, Sb2 and Sb3, a coarser mesh of k-points may change the gradient by up to a quarter, or by 0.04 × 10²¹ V/m² where it is small."]}, "run_times": {"this_property": ["r²SCAN single point with electric field gradients (10 atoms, 1,690 k-points): 2.6 min on 4 vCPUs (Intel Xeon).", "r²SCAN single point with electric field gradients on a coarser k-mesh as a check (10 atoms, 768 k-points): 2.0 min on 4 vCPUs (Intel Xeon).", "r²SCAN single point (10 atoms, 384 k-points): 51 s on 4 vCPUs (AMD EPYC).", "Together these used 22 vCPU-minutes."]}}